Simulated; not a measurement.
{"formula": "HgCd4O5", "space_group": "I4/m", "property": "surface energy and work function", "of": {"face": "(1 1 0)", "termination": "half a plane of HgO, with CdO at 1.07 Å beneath it as cut"}, "method": {"name": "r²SCAN on a slab", "program": "dft", "known_error": "In our r²SCAN tests, work functions were 0.2 eV too low on average and up to 0.7 (37 faces of 16 crystals), and five elements' mean surface energies within 21% of measurement; compounds' are untested."}, "notes": ["The surface stress is rough: in our test on one face of a metal, it went from 0.8 to 1.9 N/m with the mesh and the thickness.", "The cut leaves half of one plane on each side, and a face that ends in a whole plane can have very different values.", "The cut breaks 16.0 Cd–O (2.34 to 2.39 Å) and 8.0 Hg–O (2.45 Å) bonds per nm², for the two new faces together.", "The slab is bare and stoichiometric. A learned potential (PET-OMat) chose its cut and starting positions, from which r²SCAN relaxed it. A reconstruction may have been missed, and no other thickness was tried.", "The values leave out spin–orbit coupling."], "values": {"surface_energy_J_per_m2": 1.01, "work_function_eV": 5.06, "tensile_surface_stress_averaged_over_directions_N_per_m": 2.0, "outer_atoms_move_out_from_slab_middle_A": {"O": -0.09, "Hg": 0.02}}, "structure": {"cell": {"a": 7.514, "c": 4.711}, "sites": [["Hg", "2a", 0, 0, 0], ["Cd", "8h", 0.1989, 0.3969, 0], ["O", "2b", 0, 0, 0.5], ["O", "8h", 0.1061, 0.6912, 0]], "relaxed_in": "r²SCAN", "starting_structure": "a calculated one from the Alexandria database", "slab": {"atoms": 60, "thickness_A": 15.9, "surface_cell": {"a": 4.71, "b": 10.63, "gamma": 90.0}}}, "ground_state": {"method": "r²SCAN", "program": "dft", "energy_above_hull_meV_per_atom": 46, "magnetic_order": "none"}, "notes_on_the_results": {"notes": ["Another cut of this face gives 0.98 J/m², as the mean of its two sides."]}, "run_times": {"this_property": ["The learned potential PET-OMat, first guess at the structure, which DFT may not use (10 atoms): 13 s on 4 vCPUs (AMD EPYC).", "The learned potential PET-OMat, screening and relaxations of candidate slabs, 3 runs (at most 112 atoms): from 57 s (1 face) to 8.3 min (14 faces) on 16 vCPUs (AMD EPYC), summing to 10 min.", "r²SCAN relaxation in a fixed cell, 5 runs (cell with vacuum): from 36 s (30 atoms, 40 k-points, 4 steps) to 3.7 min (100 atoms, 12 k-points, 5 steps) on 16 vCPUs (AMD EPYC), summing to 8.4 min.", "r²SCAN single point, 8 runs: from 38 s (10 atoms, 1,728 k-points) to 5.3 min (100 atoms, 30 k-points, cell with vacuum) on 16 vCPUs, summing to 13 min.", "r²SCAN single point, 2 runs: 5 s (20 atoms, 864 k-points) and 6 s (60 atoms, 48 k-points, cell with vacuum) on one H100 GPU.", "r²SCAN single point with band energies (100 atoms, 30 k-points, bands at 14 k-points, cell with vacuum): 7.2 min on 16 vCPUs (AMD EPYC).", "Together these used 10 vCPU-hours and 11 s of an H100.", "These runs were for 5 cuts of its faces together."]}}